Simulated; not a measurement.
{"formula": "La2MnRhO6", "space_group": "C2/m", "property": "relaxed structure and formation energy", "method": {"name": "r²SCAN+U (U = 1.7 eV on Mn)", "program": "dft", "known_error": "On oxides and halides with a U in our tests, it missed measured formation enthalpies by 0.03 eV per atom and volumes by 1% on average. Its competing phases and elements may have used any of our builds. Put on one zero, their energies agreed within 0.13 meV per atom in nine of ten, but about one magnetic run in fifty ended in another state."}, "notes": ["A learned potential took the relaxation's first steps, and DFT finished it. No distortion of lower symmetry was looked for, except any that an order of spins or orbitals brings, so the crystal may be unstable against one.", "The hull is built from a list of measured and predicted phases of these elements, in the same method. Most of those were relaxed by a learned potential and then loosely by DFT, which in a few left the potential's cell as it was.", "The energies of the metals with a U, and of O₂, F₂ and Cl₂, each have a shift that is fitted to measured formation enthalpies.", "A label such as O1 counts that element's sites, in the structure's order.", "The formation energy is relative to double hcp La, Mn's fitted energy, fcc Rh and O₂'s fitted energy.", "Its gap is called direct or indirect in the zone of the magnetic cell, which is twice as large as the crystal's primitive cell and folds its bands.", "In our tests on oxides, the gap in r²SCAN with a U missed measured ones by 0.5 eV on average, and was about as often too wide as too narrow.", "r²SCAN+U can choose the wrong magnetic order, or give one to a crystal that really has none."], "caution": "Some of these results are doubtful; see the notes after them.", "structure": {"cell": {"a": 9.762, "b": 5.416, "c": 5.552, "beta": 122.83}, "sites": [["La", "4i", 0.2519, 0, 0.761], ["Mn", "2a", 0, 0, 0], ["Rh", "2d", 0, 0.5, 0.5], ["O", "4i", 0.2546, 0, 0.3406], ["O", "8j", 0.053, 0.2471, 0.8118]], "relaxed_in": "r²SCAN+U (U = 1.7 eV on Mn)", "before_relaxation": {"source": "a calculated one from the Alexandria database", "space_group": "C2/m", "cell": {"a": 9.88, "b": 5.482, "c": 5.617, "beta": 123.03}, "sites": [["La", "4i", 0.2514, 0, 0.7629], ["Mn", "2a", 0, 0, 0], ["Rh", "2d", 0, 0.5, 0.5], ["O", "4i", 0.2549, 0, 0.349], ["O", "8j", 0.0588, 0.2485, 0.8158]]}}, "values": {"formation_energy_eV_per_atom": -2.724, "energy_above_hull_meV_per_atom": 20, "band_gap_eV": 0.42, "gap_is_direct": true, "least_direct_gap_eV": 0.42, "density_g_per_cm3": 7.16, "volume_Å3_per_atom": 12.33, "magnetic_order": "antiferromagnetic", "kind_of_order_is_decided_in_this_method": true, "net_moment_μB_per_formula_unit": 0.0, "dimensions_of_bonding": 3, "is_polar": false, "nearest_neighbours_Å": {"Mn–O": 1.93, "Rh–O": 2.04, "La–O": 2.35}, "neighbours": {"La": "7 O (1 at 2.35, 4 at 2.50 and 2 at 2.76 Å) [3 more O at 3.11 to 3.20 Å]", "Mn": "6 O (4 at 1.93 and 2 at 2.16 Å) [MnO₆ octahedron, uneven bonds]", "Rh": "6 O (4 at 2.04 and 2 at 2.06 Å) [RhO₆ octahedron, angles 84 to 96°]", "O1": "1 Rh at 2.06 Å, 1 Mn at 2.16 Å and 3 La (1 at 2.35 and 2 at 2.76 Å)", "O2": "1 Mn at 1.93 Å, 1 Rh at 2.04 Å (Mn–O–Rh 155°) and 2 La at 2.50 Å"}, "shortest_distances_of_other_pairs_Å": {"La–Mn": 3.37, "La–Rh": 3.41, "La–La": 3.81, "Mn–Rh": 3.88}, "lowest_mixture_of_other_formulas": [{"formula": "LaMnO3", "space_group": "Pnma", "share_of_atoms": 0.5, "formation_energy_eV_per_atom": -3.01, "structure_is_from": "the Materials Project"}, {"formula": "LaRhO3", "space_group": "Pnma", "share_of_atoms": 0.5, "formation_energy_eV_per_atom": -2.478, "structure_is_from": "the Materials Project"}], "energy_above_that_mixture_meV_per_atom": 20}, "measured": ["Measured on LaRh0.5Mn0.5O3 (perovskite, partially B-site disordered, Pnma): saturation moment per atom 0.34 μB (film, 10 K, SQUID magnetometry)."], "notes_on_the_results": {"notes": ["Through its 7 O, La shares edges with 4 La, 3 Mn and 3 Rh, and corners with 2 La, 1 Mn and 1 Rh. Through its 6 O, Mn shares edges with 6 La, and corners with 2 La and 6 Rh. Through its 6 O, Rh shares edges with 6 La, and corners with 2 La and 6 Mn.", "Another structure of this formula, one from the Materials Project in space group P2_1/c, lies 6 meV per atom below the crystal. That structure has a formation energy of −2.730 eV per atom and 12.4 Å³ per atom, and is listed with 20 atoms in its primitive cell. On its own mesh of k-points, that structure's gap is 0.5 eV in r²SCAN+U (a full calculation may find another magnetic order, and a gap that differs by about 1 eV).", "Occupations of the d shells' natural orbitals, out of 1 for each spin, with U = 1.7 eV on Mn: Mn, majority 1.00, 0.99 × 2, 0.96, 0.48 and minority 0.24, 0.15, 0.10, 0.08, 0.07.", "The electrons with a U may settle in several states, and this is the lowest that a search found in this cell."]}, "run_times": {"relaxation_and_ground_state": ["The learned potential PET-OMat, first guess at the structure, which DFT may not use (10 atoms): 12 s on 4 vCPUs (AMD EPYC).", "r²SCAN+U single point, 9 runs (spin-polarised): from 10 s (20 atoms, 24 k-points, light settings) to 16 s (10 atoms, 6×6×6 k-mesh, light settings) on 4 vCPUs (AMD EPYC), summing to 1.9 min.", "r²SCAN+U single point, 8 runs (spin-polarised): from 9 s (20 atoms, 81 k-points, light settings) to 20 s (20 atoms, 72 k-points, light settings) on 16 vCPUs (AMD EPYC), summing to 1.8 min.", "r²SCAN+U search for the lowest filling of the orbitals, 2 runs (spin-polarised, light settings): 10 s (10 atoms, 3×3×3 k-mesh) and 13 s (20 atoms, 12 k-points) on 4 vCPUs (AMD EPYC).", "r²SCAN+U relaxation (10 atoms, 144 k-points, spin-polarised, 6 steps): 16 s on 16 vCPUs (AMD EPYC).", "r²SCAN+U single point with band energies, 2 runs (20 atoms, 150 k-points, spin-polarised): 21 s (bands at 36 k-points) and 32 s (bands at 165 k-points) on 16 vCPUs (AMD EPYC).", "Together these used 57 vCPU-minutes."]}}